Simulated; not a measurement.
{"formula": "Ca2Ni2Au", "space_group": "Immm", "property": "electric field gradients and quadrupole couplings", "method": {"name": "r²SCAN", "program": "our DFT code", "known_error": "These runs use's own PAW data, which differ from the ground state's."}, "notes": ["The gradients are for atoms at rest. Vzz is the tensor's principal value of largest size. A coupling is the size of eQVzz/h, for the isotope's tabulated quadrupole moment Q (Stone, IAEA, INDC(NDS)-0833, 2021).", "Spin–orbit coupling is left out, which can move the gradients at and beside Au. In our tests it moved some heavy elements' by next to nothing, and Bi's in Bi₂Se₃ by over half."], "caution": "Some of these results are doubtful; see the notes after them.", "values": {"sites": {"Ca": {"Vzz_1e21_V_per_m2": -2.34, "asymmetry": 0.57, "isotope": "43Ca", "quadrupole_coupling_size_MHz": 2.3, "highest_NQR_line_MHz": 0.477}, "Ni": {"Vzz_1e21_V_per_m2": 2.12, "asymmetry": 0.22, "isotope": "61Ni", "quadrupole_coupling_size_MHz": 8.32, "highest_NQR_line_MHz": 4.19}, "Au": {"Vzz_1e21_V_per_m2": 24.2, "asymmetry": 0.8, "Vzz_axis": "along c", "isotope": "197Au", "quadrupole_coupling_size_MHz": 320, "highest_NQR_line_MHz": 176}}}, "structure": {"cell": {"a": 4.344, "b": 5.174, "c": 8.551}, "sites": [["Ca", "4i", 0, 0, 0.2996], ["Ni", "4g", 0, 0.271, 0], ["Au", "2b", 0, 0.5, 0.5]], "relaxed_in": "r²SCAN", "starting_structure": "a guess, made by putting other elements into a known structure and scaling its cell"}, "ground_state": {"method": "r²SCAN", "program": "our DFT code", "energy_above_hull_meV_per_atom": 85, "magnetic_order": "none"}, "notes_on_the_results": {"notes": ["By Löwdin's projections in our DFT code, Au's d orbitals hold 9.65 electrons, and dxy + dx²−y² − (dxz + dyz)/2 − dz² is −0.04, with z along the axis of Vzz. These counts move charge from anions to cations, so they compare only between sites with like neighbours, and to about 0.03 electron. A positive imbalance makes Vzz more positive, but uneven p orbitals, which aren't counted, often outweigh it.", "The gradient at Au is less sure than the known error says. Those of linear gold(I) were 11 to 38% too small, and those of square-planar gold(III) up to 1.9 mm/s off, most of all where the measured one is near zero.", "The gradient at Ni is less sure than the known error says. In our repeats of gradients over 0.3 × 10²¹ V/m² that passed our other checks, our DFT code's and VASP's sizes differed by over a quarter at 17 of 48 sites of Ni, against 4% of the sites of most other elements.", "At Ca and Ni, a coarser mesh of k-points may change the gradient by up to a quarter, or by 0.04 × 10²¹ V/m² where it is small.", "Where the asymmetry is near 1, Vzz's sign and axis say little."]}, "run_times": {"this_property": ["Our DFT code, r²SCAN single point with electric field gradients (5 atoms, 4,320 k-points): 1.8 min on 4 vCPUs (Intel Xeon).", "Our DFT code, r²SCAN single point with electric field gradients on a coarser k-mesh as a check (5 atoms, 1,920 k-points): 42 s on 4 vCPUs (Intel Xeon).", "Our DFT code, r²SCAN single point (5 atoms, 960 k-points): 21 s on 4 vCPUs (AMD EPYC).", "Together these used 11 vCPU-minutes."]}}